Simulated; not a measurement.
{"formula": "LuBiO4", "space_group": "C2/c", "property": "lattice thermal conductivity", "of": {"temperature_K": 600}, "method": {"name": "the phonons' Boltzmann equation with three-phonon, four-phonon and isotope scattering, and wave-like tunnelling between branches, on forces from r²SCAN", "program": "The DFT code, phono3py 4.13 and FourPhonon 1.3, with our own scripts for the force constants", "known_error": "In our test of r²SCAN near 300 K on 7 crystals with such strongly damped phonons, it was typically a factor of 1.4 from the measured value, and mostly too low."}, "notes": ["The crystal is taken as perfectly ordered, and any mixing of its elements on one kind of site, as in a solid solution, would usually lower the conductivity, and greatly if their masses differ widely.", "The conductivity is a mean over directions, for the perfect lattice as it is at 0 K, whether or not that survives to this temperature.", "The force constants were fitted to the forces in 118 randomly displaced supercells, with Born charges found by perturbation theory with r²SCAN.", "The strongest bonds set the cubic forces' share, which says little of a loosely held atom.", "The carriers' medians are weighted by the heat that each mode carries, and that of the free path needn't be the product of the other two. These medians follow whichever modes still carry the heat, so more scattering can raise them.", "Branches are counted from the lowest at each wavevector.", "The phonons' mesh has 770 wavevectors, and a listed mode's share of the heat is that of all its equivalent wavevectors together. The modes nearest Γ also stand for the longer waves that the mesh misses, so their shares, and those of the lowest frequencies, depend on the mesh.", "Tunnelling between branches is in the conductivity, and is left out of the shares of the heat and of the medians.", "The grains' walls are taken to scatter every phonon. The values by axis within one grain have the bulk crystal's tunnelling.", "An element's sites are numbered in the order in which the structure lists them.", "Wavevectors q are in the reciprocal axes of the conventional cell. After ≡ comes the shortest equivalent one.", "The vibrations are calculated without spin–orbit coupling, which can shift them with such heavy atoms."], "caution": "Some of these results are doubtful; see the notes after them.", "structure": {"cell": {"a": 7.169, "b": 10.979, "c": 5.201, "beta": 131.8}, "sites": [["Lu", "4e", 0, 0.134, 0.25], ["Bi", "4e", 0, 0.6065, 0.25], ["O", "8f", 0.1824, 0.2807, 0.672], ["O", "8f", 0.248, 0.0279, 0.761]], "relaxed_in": "r²SCAN", "starting_structure": "a calculated one from the Open Quantum Materials Database"}, "values": {"conductivity_W_per_m_K": 2.1, "conductivity_by_axis_W_per_m_K": {"a": 2.5, "b": 1.7, "c": 2.3}, "principal_conductivities_W_per_m_K": [1.7, 2.1, 2.5], "isotopically_pure_conductivity_W_per_m_K": 2.1, "conductivity_in_100_nm_grains_W_per_m_K": 1.8, "conductivity_by_axis_within_one_100_nm_grain_W_per_m_K": {"a": 2.2, "b": 1.5, "c": 2.1}, "frequency_below_which_heat_is_carried_in_100_nm_grains_cm-1": {"50%": 70, "90%": 358}, "percent_of_heat_by_the_lowest_three_branches_in_100_nm_grains": 57, "lattice_thermal_diffusivity_mm2_per_s": 0.68, "isochoric_heat_capacity_MJ_per_m3_K": 3.06, "heat_carriers": {"median_free_path_nm": 6.0, "median_speed_km_per_s": 2.4, "median_lifetime_ps": 2.5, "percent_of_heat_capacity_that_carries_half_the_heat": 1.2}, "frequency_below_which_heat_is_carried_cm-1": {"50%": 61, "90%": 324}, "percent_of_heat_by_frequency_cm-1": {"0 to 50": 41, "50 to 100": 26, "100 to 150": 12, "150 to 200": 4, "200 to 250": 3, "250 to 300": 2, "300 to 350": 2, "350 to 400": 2, "400 to 450": 2, "over 450": 5}, "percent_of_heat_by_branch": {"1": 15, "2": 26, "3": 22, "4": 3, "5": 3, "6": 3, "7 to 36": 28}, "modes_that_carry_the_most_heat": [{"branch": 3, "at": "q = (0, 1/5, 0)", "equivalent_wavevectors": 2, "frequency_cm-1": 30, "speed_km_per_s": 4.8, "lifetime_ps": 22, "percent_of_heat": 3.4}, {"branch": 2, "at": "q = (1/7, 0, −1/11)", "equivalent_wavevectors": 2, "frequency_cm-1": 22, "speed_km_per_s": 3.2, "lifetime_ps": 37, "percent_of_heat": 3.0}, {"branch": 2, "at": "q = (1/7, 1/5, −1/11)", "equivalent_wavevectors": 4, "frequency_cm-1": 27, "speed_km_per_s": 2.9, "lifetime_ps": 22, "percent_of_heat": 2.4}, {"branch": 3, "at": "q = (1/7, 0, 0)", "equivalent_wavevectors": 2, "frequency_cm-1": 48, "speed_km_per_s": 5.2, "lifetime_ps": 9.7, "percent_of_heat": 2.3}, {"branch": 3, "at": "q = (0, 0, 1/11)", "equivalent_wavevectors": 2, "frequency_cm-1": 37, "speed_km_per_s": 4.8, "lifetime_ps": 9.8, "percent_of_heat": 2.0}, {"branch": 2, "at": "q = (0, 0, 1/11)", "equivalent_wavevectors": 2, "frequency_cm-1": 23, "speed_km_per_s": 3.3, "lifetime_ps": 18, "percent_of_heat": 1.8}, {"branch": 2, "at": "q = (0, 1/5, 1/11)", "equivalent_wavevectors": 4, "frequency_cm-1": 28, "speed_km_per_s": 2.7, "lifetime_ps": 17, "percent_of_heat": 1.8}, {"branch": 2, "at": "q = (1/7, 1/5, 0)", "equivalent_wavevectors": 4, "frequency_cm-1": 31, "speed_km_per_s": 3.0, "lifetime_ps": 14, "percent_of_heat": 1.8}], "heat_capacity_weighted_anharmonic_linewidth_percent_of_frequency": 6.4, "cubic_forces_at_classical_thermal_displacements_percent_of_harmonic": 22, "four_phonon_percent_of_heat_carrying_phonons_scattering": 13, "tunnelling_percent_of_conductivity": 24}, "ground_state": {"method": "r²SCAN", "program": "dft", "energy_above_hull_meV_per_atom": 0, "magnetic_order": "none"}, "notes_on_the_results": {"notes": ["The direction of the lowest principal value lies along b.", "The conductivity would be 11% higher without four-phonon scattering, and 1% lower in the relaxation-time approximation.", "Our own correction for the longest sound waves, which phono3py's mesh samples poorly, gives 10% of the conductivity.", "Tunnelling isn't calculated again for the mean values without four-phonon scattering, with one isotope of each element and in grains, but is held at 0.51 W/(m K).", "By the fitted force constants, the lowest optical mode at Γ is 85 cm⁻¹, moving the atoms mostly along b, with 51% of its kinetic energy on Bi, 39% on Lu and 11% on O; and the lowest mode of the waves that double the cell, at the zone-boundary point q = (1, 0, 0) ≡ (0, 1, 0), is 46 cm⁻¹, moving the atoms mostly along a, with 48% of its kinetic energy on Bi, 40% on Lu and 12% on O (12% on O1).", "At 600 K its phonons are strongly damped. Heat then also shifts their frequencies, which is left out, and can change the value by a third or more.", "A separate calculation of its harmonic spectrum, by frozen waves, found no imaginary mode at its own wavevectors.", "The remaining notes are on the crystal's structure and ground state.", "At its size, the gap in r²SCAN is typically 20 to 40% too narrow, by our tests, and can be under half the real one."]}, "run_times": {"this_property": ["Drawing of randomly displaced supercells: 1 s on 4 vCPUs (AMD EPYC).", "r²SCAN single point, 112 runs: from 11 s (36 atoms, 18 k-points) to 39 s (60 atoms, 24 k-points) on 16 vCPUs (AMD EPYC), summing to 34 min.", "r²SCAN single point, 10 runs (36 atoms): from 23 s (12 k-points) to 32 s (16 k-points) on 4 vCPUs (AMD EPYC), summing to 4.5 min.", "r²SCAN DFPT permittivity and Born charges with their ground state (12 atoms, 144 k-points, further k-points of its own for the field's response): 2.5 min on 16 vCPUs (Intel Xeon).", "phono3py and FourPhonon, phonon Boltzmann transport with three-phonon scattering and randomly sampled four-phonon processes, after a fit of force constants to given forces (12 atoms, 770 three-phonon q-points): 6.5 min on 16 vCPUs (Intel Xeon).", "Together these used 12 vCPU-hours."]}}